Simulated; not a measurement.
{"formula": "C15H18O5", "space_group": "P2_1", "property": "Bader charges", "method": {"name": "r²SCAN+rVV10, with Bader's analysis of the density", "program": "our DFT code", "known_error": "In our tests on over 100 crystals, our DFT code's and VASP's mean charges of an element differed by 0.01 e in the median, and by about 0.3 e at most, in perchlorates, where our DFT code's match a calculation with all the electrons."}, "notes": ["Sites are numbered by element in the order of the structure's list, and are given only where an element's atoms differ by 0.05 e or more.", "A Bader charge is not an oxidation state: in a salt it's usually smaller, and in an alloy it also counts how the atoms share the space.", "Our own script averages the atoms' charges, and gives any maximum of the density on a bond between two like atoms of a non-metal or metalloid to those atoms.", "The remaining notes are on the crystal's structure and ground state.", "In a crystal of molecules, the gap in r²SCAN+rVV10 was typically 35 to 45% narrower than by G₀W₀ in our tests."], "values": {"mean_charges_e": {"C": 0.27, "H": 0.11, "O": -1.19}, "charges_of_unlike_sites_e": {"C1": 0.54, "C2": 0.53, "C3": -0.01, "C4": 0.54, "C5": -0.03, "C6": 0.05, "C7": 0.03, "C8": -0.02, "C9": -0.03, "C10": 0.02, "C11": 0.46, "C12": 0.45, "C13": -0.03, "C14": 1.48, "C15": 0.0, "H1": 0.08, "H2": 0.62, "H3": 0.01, "H4": 0.02, "H5": 0.04, "H6": 0.61, "H7": 0.02, "H8": 0.05, "H9": 0.0, "H10": 0.0, "H11": 0.05, "H12": 0.07, "H13": 0.01, "H14": 0.15, "H15": 0.01, "H16": 0.11, "H17": 0.04, "H18": 0.04, "O1": -1.18, "O2": -1.17, "O3": -1.16, "O4": -1.25, "O5": -1.17}, "mean_basin_volumes_Å3": {"C": 9.0, "H": 6.0, "O": 15.6}}, "structure": {"cell": {"a": 5.61, "b": 10.47, "c": 11.104, "beta": 89.84}, "sites": [["C", "2a", 0.0477, 0, 0.2024], ["C", "2a", 0.0564, 0.2488, 0.3642], ["C", "2a", 0.0473, 0.9621, 0.6962], ["C", "2a", 0.0801, 0.8549, 0.218], ["C", "2a", 0.0976, 0.3808, 0.3686], ["C", "2a", 0.1265, 0.6961, 0.7065], ["C", "2a", 0.15, 0.5542, 0.7156], ["C", "2a", 0.1853, 0.8266, 0.3411], ["C", "2a", 0.2452, 0.8028, 0.1211], ["C", "2a", 0.2346, 0.9143, 0.766], ["C", "2a", 0.2694, 0.7812, 0.7693], ["C", "2a", 0.3695, 0.2056, 0.5038], ["C", "2a", 0.3894, 0.9928, 0.8351], ["C", "2a", 0.4014, 0.3052, 0.0955], ["C", "2a", 0.4337, 0.4407, 0.098], ["H", "2a", 0.0193, 0.0646, 0.695], ["H", "2a", 0.0872, 0.1025, 0.0576], ["H", "2a", 0.0735, 0.8605, 0.4147], ["H", "2a", 0.1376, 0.5125, 0.6257], ["H", "2a", 0.1706, 0.8203, 0.0322], ["H", "2a", 0.1882, 0.2895, 0.8742], ["H", "2a", 0.2182, 0.0449, 0.2256], ["H", "2a", 0.2416, 0.4189, 0.4224], ["H", "2a", 0.2104, 0.7238, 0.3517], ["H", "2a", 0.2678, 0.7001, 0.1338], ["H", "2a", 0.3211, 0.5274, 0.7543], ["H", "2a", 0.2975, 0.2628, 0.5776], ["H", "2a", 0.3592, 0.8727, 0.3488], ["H", "2a", 0.3134, 0.4956, 0.042], ["H", "2a", 0.4193, 0.8488, 0.1272], ["H", "2a", 0.3603, 0.0953, 0.8335], ["H", "2a", 0.4493, 0.1193, 0.5408], ["H", "2a", 0.5048, 0.2591, 0.4538], ["O", "2a", 0.0086, 0.529, 0.9192], ["O", "2a", 0.1464, 0.2917, 0.7891], ["O", "2a", 0.1851, 0.1618, 0.4259], ["O", "2a", 0.2531, 0.2476, 0.035], ["O", "2a", 0.4516, 0.7308, 0.8356]], "relaxed_in": "r²SCAN+rVV10", "starting_structure": "a measured one from the Crystallography Open Database"}, "ground_state": {"method": "r²SCAN+rVV10", "program": "our DFT code", "energy_above_hull_meV_per_atom": 180, "magnetic_order": "none"}, "notes_on_the_results": {"notes": ["The remaining notes are on the crystal's structure and ground state.", "Its volume ends 7% smaller than in the measured structure from which it began. The calculation leaves out thermal and zero-point expansion."]}, "run_times": {"this_property": ["Our DFT code, r²SCAN+rVV10 single point with Bader charges (76 atoms, 72 k-points): 46 s on 16 vCPUs (AMD EPYC)."]}}